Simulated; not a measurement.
{"formula": "DyPdPb", "space_group": "P-62m", "property": "shifts of the vibrations at Γ with pressure", "method": {"name": "harmonic modes at Γ, from force constants by perturbation theory in r²SCAN, in cells with 2% less and more volume, with the shape and atoms relaxed", "program": "Our DFT code, with our own scripts for the modes and their slopes", "known_error": "In our only test on a metal, Sb, the slope was nearly twice the measured one, while in 14 insulators without moments, half of 62 measured slopes, all under 10 cm⁻¹ per GPa, were met within 0.4."}, "notes": ["A Grüneisen parameter is −d ln ν/d ln V, and a slope is that times the frequency over the bulk modulus, both at zero pressure and 0 K.", "In our tests, two codes' Grüneisen parameters differed by up to 0.15 for lines above 170 cm⁻¹, and mostly by up to 0.4 for those from 90 to 150, and none under 90 was compared. For a line near 90 cm⁻¹ that pressure softens fast, they were −5.9 and −4.4.", "In our tests on 20 non-magnetic metals in r²SCAN, 1.5 times the k-points along each axis changed the highest line's Grüneisen parameter by 3% or less in 18, and by 10 and 14% in the other two.", "The k-points can move a metal's low modes far: in our tests a denser mesh raised one by half in one metal, and made a large imaginary one real in another.", "The vibrations are calculated without spin–orbit coupling, which can shift them with such heavy atoms.", "Our tests of these vibrations against measurement had no crystal with a partly filled 4f shell in the core.", "The remaining notes are on the crystal's structure and ground state.", "Dy is calculated as trivalent, with its 4f electrons held in the core, so their moment and levels are left out. Its PAW file is pslibrary's, regenerated with an added f projector that was set by agreement with VASP.", "The ground state's values with spin–orbit coupling are our DFT code's without it, plus the changes that VASP finds in r²SCAN, since our DFT code can't add it with our PAW files that hold 4f electrons in the core."], "caution": "Some of these results are doubtful; see the notes after them.", "values": {"highest_mode_slope_cm-1_per_GPa": 3.4, "highest_mode_gruneisen_parameter": 2.2, "least_gruneisen_parameter_of_modes_from_50_cm-1": 1.5, "modes": [{"frequency_cm-1": 62, "symmetry": "A2′", "allowed_in": "neither Raman nor infrared", "gruneisen_parameter": 2.4, "slope_cm-1_per_GPa": 1.6, "kinetic_energy_and_motion": "Pb 60%, Dy 40%"}, {"frequency_cm-1": 71, "symmetry": "E′", "allowed_in": "Raman and infrared", "gruneisen_parameter": 1.5, "slope_cm-1_per_GPa": 1.2, "kinetic_energy_and_motion": "Pb 55%, Pd 34%"}, {"frequency_cm-1": 72, "symmetry": "A1′", "allowed_in": "Raman", "gruneisen_parameter": 2.6, "slope_cm-1_per_GPa": 2.0, "kinetic_energy_and_motion": "Dy 64%, Pb 36%"}, {"frequency_cm-1": 72, "symmetry": "E″", "allowed_in": "Raman", "gruneisen_parameter": 2.5, "slope_cm-1_per_GPa": 1.9, "kinetic_energy_and_motion": "Pb 54%, Dy 46%"}, {"frequency_cm-1": 74, "symmetry": "A2″", "allowed_in": "infrared", "gruneisen_parameter": 1.5, "slope_cm-1_per_GPa": 1.2, "kinetic_energy_and_motion": "Pd 64%, Pb 28%"}, {"frequency_cm-1": 82, "symmetry": "E′", "allowed_in": "Raman and infrared", "gruneisen_parameter": 2.5, "slope_cm-1_per_GPa": 2.2, "kinetic_energy_and_motion": "Dy 74%, Pb 19%"}, {"frequency_cm-1": 87, "symmetry": "A1″", "allowed_in": "neither Raman nor infrared", "gruneisen_parameter": 2.4, "slope_cm-1_per_GPa": 2.2, "kinetic_energy_and_motion": "Pd 100%"}, {"frequency_cm-1": 87, "symmetry": "E″", "allowed_in": "Raman", "gruneisen_parameter": 2.1, "slope_cm-1_per_GPa": 1.9, "kinetic_energy_and_motion": "Dy 54%, Pb 46%"}, {"frequency_cm-1": 105, "symmetry": "A2″", "allowed_in": "infrared", "gruneisen_parameter": 2.7, "slope_cm-1_per_GPa": 3.0, "kinetic_energy_and_motion": "Dy 57%, Pd 37%"}, {"frequency_cm-1": 108, "symmetry": "E′", "allowed_in": "Raman and infrared", "gruneisen_parameter": 2.3, "slope_cm-1_per_GPa": 2.6, "kinetic_energy_and_motion": "Pd 73%, Dy 25%"}, {"frequency_cm-1": 117, "symmetry": "E′", "allowed_in": "Raman and infrared", "gruneisen_parameter": 2.6, "slope_cm-1_per_GPa": 3.3, "kinetic_energy_and_motion": "Dy 49%, Pd 47%"}, {"frequency_cm-1": 126, "symmetry": "A2′", "allowed_in": "neither Raman nor infrared", "gruneisen_parameter": 2.0, "slope_cm-1_per_GPa": 2.6, "kinetic_energy_and_motion": "Dy 60%, Pb 40%"}, {"frequency_cm-1": 130, "symmetry": "A1′", "allowed_in": "Raman", "gruneisen_parameter": 2.0, "slope_cm-1_per_GPa": 2.8, "kinetic_energy_and_motion": "Pb 64%, Dy 36%"}, {"frequency_cm-1": 131, "symmetry": "E′", "allowed_in": "Raman and infrared", "gruneisen_parameter": 2.4, "slope_cm-1_per_GPa": 3.4, "kinetic_energy_and_motion": "Pd 55%, Pb 39%"}, {"frequency_cm-1": 139, "symmetry": "E′", "allowed_in": "Raman and infrared", "gruneisen_parameter": 2.4, "slope_cm-1_per_GPa": 3.5, "kinetic_energy_and_motion": "Pd 62%, Pb 38%"}, {"frequency_cm-1": 147, "symmetry": "A2″", "allowed_in": "infrared", "gruneisen_parameter": 2.2, "slope_cm-1_per_GPa": 3.4, "kinetic_energy_and_motion": "Pd 77%, Pb 22%"}], "bulk_modulus_GPa": 93, "percent_change_of_axes_for_1_percent_of_volume": {"a": 0.29, "c": 0.43}}, "structure": {"cell": {"a": 7.801, "c": 3.833}, "sites": [["Dy", "3f", 0.3982, 0, 0], ["Pd", "1a", 0, 0, 0], ["Pd", "2d", "1/3", "2/3", 0.5], ["Pb", "3g", 0.7314, 0, 0.5]], "relaxed_in": "r²SCAN", "starting_structure": "a calculated one from the Materials Project"}, "ground_state": {"method": "r²SCAN", "program": "our DFT code", "energy_above_hull_meV_per_atom": 0, "magnetic_order_without_4f_moments": "none"}, "notes_on_the_results": {"notes": ["If it's really a metal, free electrons largely hide the infrared lines.", "A separate calculation of its harmonic spectrum, by frozen waves, found no imaginary mode at its own wavevectors.", "The remaining notes are on the crystal's structure and ground state.", "Learned potentials relaxed some other structures of this formula and put them higher, and DFT didn't calculate them, so one may still be lower."]}, "run_times": {"this_property": ["Our DFT code, r²SCAN relaxation in a fixed cell, 7 runs (9 atoms, 637 k-points): from 21 s (2 steps) to 46 s (3 steps) on 16 vCPUs, summing to 3.7 min.", "Our DFT code, r²SCAN DFPT Γ-point phonons with their ground state, 3 runs (9 atoms, 637 k-points): 22 to 31 min each on 16 vCPUs (Intel Xeon), summing to 79 min.", "Together these used 22 vCPU-hours."]}}